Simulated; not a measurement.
{"material": "amorphous SiO₂/largely crystalline HfO₂ with an oxide layer of 50% In and 50% Sn", "family": "dipole layers between amorphous silica and largely crystalline hafnia", "design": {"dopant": "Sn", "codopant": "In", "share": 50}, "added_cations_1e14_per_cm2": {"In": 3.63, "Sn": 3.63}, "method": "Learned potentials made this structure. NEP89 quenched the two films, and PET-MAD relaxed them, and then, with every mass set to 25 u, melted the middle of the stack at 5000 K, held it at 3200 K for 4.5 ps, cooled it to 1400 K in 9 ps and then to 100 K, and relaxed it. r²SCAN at 500 eV (PAW, Γ point, dipole correction) then relaxed it for up to 12 steps, towards 0.12 eV/Å. Atoms tagged 0 stayed where the potentials put them, and those tagged 2 moved as one body. The undoped stacks' and crystalline oxides' values were calculated beforehand in the DFT code, with the same PAW files. A threshold shift is the vacuum step of a blank, which is the same stack with a layer of HfO₂, less this stack's.", "check_against_measurements": "This method missed its check: for six elements, differences between mean shifts were 0.32 V off, where 0.25 was allowed and predicting no change gives 0.44. That supports a large change's direction, and not its size. The other quantities are unchecked. No measured shift was compared for In. No measured shift was compared for Sn.", "limits": "There is no silicon channel, gate metal or fixed charge, and the layer was put at the interface by hand. The potentials have no explicit long-range electrostatics. PET-MAD's energies favour large dipoles more than r²SCAN's do, so it probably exaggerates differences between layers. The slab's free faces can set its gap. The melt's height is fixed by an assumed volume for each oxide, which the added thickness mostly repeats.", "note": "This is one small glass. Its step scatters from glass to glass by 0.6 to 1.2 V, depending on the layer, so only the mean of many is a prediction. A state's shares are as the DFT code divides it among the atoms, and another division would give other shares.", "zero_of_the_shifts": "The blank only adds HfO₂ to HfO₂, which should shift nothing, yet its vacuum step lies 0.26 ± 0.05 V from that of the stack with no layer, for an unknown cause. So the zero of these shifts is unsure by about that much, and those from the blank were mostly more negative than the measured ones. This layer's mean shift is negative from the blank and positive from the stack with no layer, so the calculation doesn't show which way it moves a threshold.", "threshold_shift_of_all_cells_V": {"mean": -0.106, "standard_error": 0.069, "cells": 125, "mean_from_the_stack_with_no_layer": 0.149}, "r2SCAN": {"vacuum_step_hafnia_less_silica_eV": -0.4, "slab_gap_eV": 1.951, "highest_filled_state_shares": {"O": 0.95, "Si": 0.0, "Hf": 0.05, "Sn": 0.0, "In": 0.0}, "lowest_empty_state_shares": {"O": 0.58, "Si": 0.05, "Hf": 0.02, "Sn": 0.24, "In": 0.11}, "threshold_shift_V": -1.26, "largest_force_left_eV_per_angstrom": 0.108, "dopants": {"In": {"effective_coordination_number": 4.82, "oxygen_bond_angstrom": 2.13, "share_of_its_oxygens_on_Si": 0.56, "share_of_its_oxygens_on_Hf": 0.56}, "Sn": {"effective_coordination_number": 4.69, "oxygen_bond_angstrom": 2.018, "share_of_its_oxygens_on_Si": 0.38, "share_of_its_oxygens_on_Hf": 0.56}}, "Si_O_Si_bridges": 39, "oxygens_on_one_Si": 18, "O_O_bonds": 0}, "structure_from_the_learned_potentials": {"cell_angstrom": [10.5, 10.5, 29.0], "elements": "O O O O O O Si O O O O Si O Si O O O O O O Si Si O O O Si O O Si Si O O Si O O O Si Si O O O Si O Si O Si O O O O O Si Si Si O O Si Si O Si O Si O Si O O O Si O O O Si O Hf Hf O O Hf O Hf Hf O O Hf O O Hf O O O O O Hf Hf Hf O O O O O O Hf O Hf O O O Hf O Hf O Hf Hf Hf O O Hf O O O O O O Hf O O O O O O O O Hf O O O Hf Hf O O Hf Hf O O Sn Sn O O In O In O Sn O O O In O O O O O O In O Sn", "tags": "0111001010010010101010111001010000101100101101000110011100100100110111011222112211222222211111112221222212221112211111212111122211211221212221111111111111111111111111", "positions_angstrom": [[5.513, 0.102, 5.5], [9.472, 0.479, 9.594], [0.015, 5.141, 11.354], [6.364, 7.078, 10.261], [1.048, 9.253, 6.264], [4.401, 6.578, 8.389], [4.342, 3.618, 9.629], [0.268, 1.223, 5.459], [5.566, 8.026, 16.461], [9.171, 1.807, 7.446], [7.974, 6.078, 5.331], [2.115, 1.92, 16.505], [6.774, 4.021, 6.31], [9.333, 6.546, 8.073], [4.421, 2.453, 10.867], [2.059, 8.61, 8.578], [8.12, 9.854, 11.766], [5.366, 3.629, 8.391], [9.3, 6.651, 9.695], [2.837, 3.448, 8.951], [5.172, 7.643, 9.315], [8.251, 4.642, 6.11], [4.89, 4.922, 10.447], [5.699, 6.37, 12.61], [4.388, 2.406, 13.718], [6.03, 10.327, 8.515], [4.247, 4.987, 6.347], [6.718, 0.361, 9.89], [10.263, 1.562, 8.598], [2.44, 8.172, 10.109], [8.074, 7.434, 7.518], [4.642, 2.486, 6.092], [9.298, 1.867, 5.825], [9.106, 3.44, 5.388], [8.551, 1.953, 11.419], [2.879, 0.58, 6.0], [4.836, 1.801, 15.239], [1.527, 5.763, 11.584], [4.71, 0.629, 7.974], [7.489, 8.835, 5.404], [0.861, 1.64, 15.449], [4.408, 0.924, 6.384], [1.951, 6.618, 10.272], [2.01, 8.327, 13.014], [7.22, 0.104, 7.461], [5.256, 2.367, 12.294], [5.75, 8.758, 8.277], [9.016, 5.047, 7.499], [2.831, 7.26, 6.443], [0.099, 2.946, 9.315], [1.885, 8.917, 11.469], [1.318, 0.357, 6.38], [1.547, 7.996, 7.17], [9.709, 2.138, 12.572], [2.383, 4.404, 11.736], [0.705, 1.906, 11.922], [7.268, 7.373, 6.085], [4.265, 6.544, 6.767], [5.97, 3.87, 12.489], [5.257, 3.793, 6.778], [1.049, 0.831, 7.917], [6.097, 5.296, 11.452], [5.643, 7.14, 6.124], [7.098, 10.354, 5.849], [5.319, 3.194, 15.983], [4.052, 8.334, 10.269], [0.276, 7.023, 7.453], [8.2, 0.543, 10.622], [6.241, 1.152, 12.46], [7.709, 5.087, 11.138], [8.124, 0.929, 5.187], [9.103, 5.926, 11.141], [9.046, 3.296, 16.41], [0.357, 1.915, 23.382], [0.358, 7.17, 23.38], [5.61, 3.068, 23.804], [0.116, 9.648, 17.174], [5.446, 3.716, 18.219], [9.111, 8.32, 23.805], [9.108, 9.755, 22.276], [0.626, 1.124, 19.774], [9.162, 10.057, 20.003], [2.103, 8.318, 23.806], [7.357, 7.172, 23.385], [7.357, 0.666, 21.796], [3.857, 0.666, 21.794], [2.108, 4.504, 22.283], [5.608, 8.32, 23.813], [9.108, 5.878, 23.754], [6.611, 6.163, 14.938], [3.865, 5.15, 17.769], [4.966, 7.544, 19.52], [5.595, 8.966, 18.409], [0.003, 3.639, 15.275], [7.565, 0.9, 19.645], [9.011, 7.309, 16.5], [7.361, 3.392, 21.989], [3.858, 5.917, 21.798], [0.361, 5.909, 21.801], [3.451, 8.53, 13.678], [0.359, 3.383, 21.991], [3.857, 7.168, 23.385], [5.605, 0.628, 23.75], [2.107, 9.753, 22.275], [2.23, 7.128, 19.304], [0.358, 8.633, 21.982], [2.11, 5.876, 23.755], [5.609, 4.509, 22.279], [2.185, 2.043, 20.33], [3.611, 0.787, 19.619], [1.758, 1.291, 17.931], [5.607, 9.756, 22.281], [9.111, 4.506, 22.282], [9.024, 8.837, 18.216], [9.256, 4.783, 20.125], [10.412, 7.751, 19.056], [3.826, 5.959, 19.729], [5.624, 10.379, 20.014], [2.106, 3.065, 23.812], [0.183, 4.852, 17.954], [3.858, 3.391, 21.994], [6.052, 0.766, 15.159], [9.431, 2.05, 19.229], [1.809, 8.704, 18.203], [3.838, 5.865, 14.898], [9.107, 0.625, 23.749], [3.859, 8.64, 21.996], [0.357, 0.659, 21.797], [2.116, 4.8, 20.218], [8.68, 9.222, 14.697], [7.357, 5.918, 21.801], [7.084, 2.666, 18.847], [7.346, 0.03, 13.797], [9.108, 3.068, 23.808], [5.606, 5.878, 23.753], [1.871, 9.943, 20.004], [7.358, 1.922, 23.378], [0.483, 5.857, 19.655], [7.357, 8.64, 21.994], [2.106, 0.623, 23.747], [3.857, 1.918, 23.379], [8.852, 3.835, 18.372], [3.676, 9.684, 18.188], [7.353, 7.716, 18.473], [4.972, 7.58, 14.541], [2.387, 5.606, 16.38], [9.239, 1.036, 13.711], [6.21, 8.853, 13.581], [7.133, 8.0, 11.958], [0.582, 5.587, 15.169], [10.367, 10.354, 15.166], [7.133, 4.906, 17.663], [1.585, 3.047, 10.543], [8.964, 6.987, 12.407], [0.804, 8.839, 13.994], [9.756, 3.509, 13.443], [9.862, 7.318, 14.576], [2.04, 3.566, 16.201], [5.294, 4.53, 20.03], [7.382, 10.233, 18.053], [3.464, 1.26, 15.89], [2.14, 7.528, 16.635], [4.453, 2.063, 18.443], [5.397, 4.564, 14.418], [1.623, 6.729, 12.864], [7.16, 6.663, 16.791]]}, "structure_after_r2SCAN": {"cell_angstrom": [10.5, 10.5, 29.0], "elements": "O O O O O O Si O O O O Si O Si O O O O O O Si Si O O O Si O O Si Si O O Si O O O Si Si O O O Si O Si O Si O O O O O Si Si Si O O Si Si O Si O Si O Si O O O Si O O O Si O Hf Hf O O Hf O Hf Hf O O Hf O O Hf O O O O O Hf Hf Hf O O O O O O Hf O Hf O O O Hf O Hf O Hf Hf Hf O O Hf O O O O O O Hf O O O O O O O O Hf O O O Hf Hf O O Hf Hf O O Sn Sn O O In O In O Sn O O O In O O O O O O In O Sn", "tags": "0111001010010010101010111001010000101100101101000110011100100100110111011222112211222222211111112221222212221112211111212111122211211221212221111111111111111111111111", "positions_angstrom": [[5.513, 0.102, 5.5], [9.479, 0.462, 9.564], [0.037, 5.209, 11.296], [6.366, 7.045, 10.219], [1.048, 9.253, 6.264], [4.401, 6.578, 8.389], [4.332, 3.641, 9.607], [0.268, 1.223, 5.459], [5.408, 8.256, 16.278], [9.171, 1.807, 7.446], [7.974, 6.078, 5.331], [2.023, 2.124, 16.283], [6.774, 4.021, 6.31], [9.333, 6.546, 8.073], [4.44, 2.468, 10.786], [2.059, 8.61, 8.578], [8.132, 9.897, 11.721], [5.366, 3.629, 8.391], [9.308, 6.711, 9.677], [2.837, 3.448, 8.951], [5.167, 7.646, 9.305], [8.251, 4.642, 6.11], [4.848, 4.969, 10.39], [5.664, 6.424, 12.5], [4.322, 2.48, 13.534], [6.03, 10.327, 8.515], [4.247, 4.987, 6.347], [6.71, 0.378, 9.87], [10.263, 1.562, 8.598], [2.455, 8.193, 10.089], [8.074, 7.434, 7.518], [4.642, 2.486, 6.092], [9.298, 1.867, 5.825], [9.106, 3.44, 5.388], [8.531, 2.031, 11.272], [2.879, 0.58, 6.0], [4.742, 1.967, 15.071], [1.542, 5.821, 11.56], [4.71, 0.629, 7.974], [7.489, 8.835, 5.404], [0.77, 1.841, 15.225], [4.408, 0.924, 6.384], [2.003, 6.634, 10.239], [1.931, 8.466, 12.91], [7.22, 0.104, 7.461], [5.274, 2.454, 12.197], [5.75, 8.758, 8.277], [9.016, 5.047, 7.499], [2.831, 7.26, 6.443], [0.107, 2.959, 9.287], [1.836, 9.016, 11.353], [1.318, 0.357, 6.38], [1.547, 7.996, 7.17], [9.637, 2.242, 12.462], [2.374, 4.448, 11.738], [0.663, 1.959, 11.886], [7.268, 7.373, 6.085], [4.265, 6.544, 6.767], [5.982, 3.951, 12.375], [5.257, 3.793, 6.778], [1.049, 0.831, 7.917], [6.105, 5.386, 11.319], [5.643, 7.14, 6.124], [7.098, 10.354, 5.849], [5.219, 3.387, 15.755], [4.068, 8.346, 10.271], [0.276, 7.023, 7.453], [8.198, 0.572, 10.579], [6.286, 1.265, 12.367], [7.725, 5.116, 11.055], [8.124, 0.929, 5.187], [9.107, 5.964, 11.111], [8.876, 3.438, 16.164], [0.162, 2.177, 23.097], [0.162, 7.432, 23.096], [5.415, 3.33, 23.519], [-0.041, 9.874, 16.974], [5.28, 3.947, 17.975], [8.916, 8.582, 23.52], [8.913, 10.017, 21.992], [0.431, 1.342, 19.507], [8.983, 10.3, 19.75], [1.907, 8.58, 23.522], [7.162, 7.433, 23.1], [7.162, 0.928, 21.511], [3.662, 0.928, 21.509], [1.912, 4.766, 21.999], [5.413, 8.581, 23.528], [8.913, 6.139, 23.469], [6.5, 6.4, 14.802], [3.748, 5.419, 17.495], [4.789, 7.8, 19.293], [5.42, 9.219, 18.192], [-0.111, 3.804, 15.119], [7.384, 1.141, 19.378], [8.894, 7.446, 16.384], [7.166, 3.654, 21.704], [3.662, 6.179, 21.514], [0.165, 6.17, 21.516], [3.357, 8.755, 13.572], [0.164, 3.645, 21.706], [3.662, 7.43, 23.1], [5.409, 0.89, 23.466], [1.911, 10.015, 21.99], [2.068, 7.333, 18.97], [0.162, 8.894, 21.697], [1.915, 6.137, 23.47], [5.414, 4.77, 21.994], [1.978, 2.288, 20.043], [3.407, 1.038, 19.345], [1.619, 1.462, 17.679], [5.412, 10.018, 21.996], [8.916, 4.768, 21.998], [8.866, 9.069, 18.025], [9.072, 5.025, 19.826], [10.262, 7.994, 18.847], [3.658, 6.203, 19.471], [5.432, 10.649, 19.737], [1.91, 3.327, 23.527], [0.03, 5.046, 17.665], [3.663, 3.653, 21.71], [5.943, 0.906, 15.066], [9.237, 2.265, 18.951], [1.66, 8.928, 17.937], [3.729, 6.041, 14.682], [8.911, 0.887, 23.464], [3.663, 8.901, 21.711], [0.162, 0.921, 21.512], [1.942, 5.045, 19.927], [8.597, 9.345, 14.599], [7.161, 6.18, 21.516], [6.899, 2.892, 18.586], [7.246, 0.131, 13.748], [8.913, 3.329, 23.524], [5.41, 6.139, 23.468], [1.694, 10.176, 19.721], [7.163, 2.184, 23.093], [0.307, 6.079, 19.375], [7.162, 8.902, 21.709], [1.911, 0.885, 23.462], [3.661, 2.18, 23.095], [8.678, 4.042, 18.109], [3.507, 9.907, 17.913], [7.191, 7.961, 18.301], [4.847, 7.762, 14.407], [2.254, 5.818, 16.15], [9.124, 1.168, 13.597], [6.107, 8.985, 13.42], [7.141, 8.059, 11.914], [0.481, 5.746, 14.954], [10.3, 10.529, 14.983], [6.975, 5.111, 17.414], [1.571, 3.098, 10.536], [8.934, 7.021, 12.366], [0.693, 8.985, 13.826], [9.665, 3.637, 13.273], [9.785, 7.468, 14.506], [1.948, 3.76, 16.001], [5.12, 4.776, 19.759], [7.221, 10.462, 17.795], [3.354, 1.432, 15.68], [1.946, 7.746, 16.328], [4.237, 2.326, 18.165], [5.342, 4.782, 14.227], [1.629, 6.852, 12.784], [7.015, 6.9, 16.646]]}, "run_times": ["melt and quench of 2 cells with the learned potential PET-MAD, 64 runs (166 atoms): 2,500 to 6,075 s each on 4 vCPUs (AMD EPYC, Intel Xeon).", "r²SCAN relaxation, 127 runs (166 atoms): 131 to 1,155 s each on 16 vCPUs (AMD EPYC, Intel Xeon).", "HSE06 single point, 4 runs (166 atoms): 437 to 1,219 s each on 16 vCPUs (AMD EPYC, Intel Xeon)."]}